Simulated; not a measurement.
{"formula": "Ba2GeSi3O10", "space_group": "P2_1", "property": "electric field gradients and quadrupole couplings", "method": {"name": "r²SCAN", "program": "dft", "known_error": "In our tests on 74 crystals, 83 quadrupole couplings of various elements lay typically 10% from the measured ones, and within 25% four times in five, though small ones can be far off."}, "notes": ["The gradients are for atoms at rest. Vzz is the tensor's principal value of largest size. A coupling is the size of eQVzz/h, for the isotope's tabulated quadrupole moment Q (Stone, IAEA, INDC(NDS)-0833, 2021). A site's number counts its element's sites in the structure's order.", "The remaining notes are on the crystal's structure and ground state.", "The gap in r²SCAN is typically 20 to 30% too narrow, by our tests."], "caution": "Some of these results are doubtful; see the notes after them.", "values": {"sites": {"Ba1": {"Vzz_1e21_V_per_m2": 7.74, "asymmetry": 0.52, "isotope": "137Ba", "quadrupole_coupling_size_MHz": 44.2, "highest_NQR_line_MHz": 23.1}, "Ba2": {"Vzz_1e21_V_per_m2": 8.1, "asymmetry": 0.86, "isotope": "137Ba", "quadrupole_coupling_size_MHz": 46.2, "highest_NQR_line_MHz": 25.8}, "Ge": {"Vzz_1e21_V_per_m2": -10.2, "asymmetry": 0.09, "isotope": "73Ge", "quadrupole_coupling_size_MHz": 48.5, "highest_NQR_line_MHz": 8.08}, "Si1": {"Vzz_1e21_V_per_m2": -3.86, "asymmetry": 0.14}, "Si2": {"Vzz_1e21_V_per_m2": -3.9, "asymmetry": 0.06}, "Si3": {"Vzz_1e21_V_per_m2": -3.8, "asymmetry": 0.05}, "O1": {"Vzz_1e21_V_per_m2": 3.82, "asymmetry": 0.14, "Vzz_axis": "towards a neighbouring Si", "isotope": "17O", "quadrupole_coupling_size_MHz": 2.36, "highest_NQR_line_MHz": 0.706}, "O2": {"Vzz_1e21_V_per_m2": 3.88, "asymmetry": 0.2, "Vzz_axis": "towards a neighbouring Si", "isotope": "17O", "quadrupole_coupling_size_MHz": 2.4, "highest_NQR_line_MHz": 0.714}, "O3": {"Vzz_1e21_V_per_m2": 9.35, "asymmetry": 0.56, "Vzz_axis": "at 31° to its shortest bond (to Si)", "isotope": "17O", "quadrupole_coupling_size_MHz": 5.79, "highest_NQR_line_MHz": 1.65}, "O4": {"Vzz_1e21_V_per_m2": 7.98, "asymmetry": 0.45, "Vzz_axis": "at 20° to its shortest bond (to Si)", "isotope": "17O", "quadrupole_coupling_size_MHz": 4.94, "highest_NQR_line_MHz": 1.43}, "O5": {"Vzz_1e21_V_per_m2": 8.03, "asymmetry": 0.14, "Vzz_axis": "along c", "isotope": "17O", "quadrupole_coupling_size_MHz": 4.97, "highest_NQR_line_MHz": 1.49}, "O6": {"Vzz_1e21_V_per_m2": 9.67, "asymmetry": 0.29, "Vzz_axis": "at 28° to its shortest bond (to Si)", "isotope": "17O", "quadrupole_coupling_size_MHz": 5.99, "highest_NQR_line_MHz": 1.77}, "O7": {"Vzz_1e21_V_per_m2": 7.93, "asymmetry": 0.46, "Vzz_axis": "at 21° to its shortest bond (to Si)", "isotope": "17O", "quadrupole_coupling_size_MHz": 4.91, "highest_NQR_line_MHz": 1.42}, "O8": {"Vzz_1e21_V_per_m2": 9.81, "asymmetry": 0.55, "Vzz_axis": "at 37° to its shortest bond (to Si)", "isotope": "17O", "quadrupole_coupling_size_MHz": 6.07, "highest_NQR_line_MHz": 1.73}, "O9": {"Vzz_1e21_V_per_m2": 10.5, "asymmetry": 0.08, "Vzz_axis": "towards a neighbouring Ge", "isotope": "17O", "quadrupole_coupling_size_MHz": 6.52, "highest_NQR_line_MHz": 1.95}, "O10": {"Vzz_1e21_V_per_m2": 3.77, "asymmetry": 0.18, "Vzz_axis": "towards a neighbouring Si", "isotope": "17O", "quadrupole_coupling_size_MHz": 2.34, "highest_NQR_line_MHz": 0.696}}}, "structure": {"cell": {"a": 4.652, "b": 13.674, "c": 7.772, "beta": 90.14}, "sites": [["Ba", "2a", 0.0354, 0, 0.0022], ["Ba", "2a", 0.4606, 0.9133, 0.4984], ["Ge", "2a", 0.3893, 0.6405, 0.2963], ["Si", "2a", 0.1136, 0.277, 0.8048], ["Si", "2a", 0.1163, 0.2742, 0.204], ["Si", "2a", 0.3828, 0.641, 0.7064], ["O", "2a", 0.0064, 0.8693, 0.7071], ["O", "2a", 0.0238, 0.8714, 0.2782], ["O", "2a", 0.0751, 0.6759, 0.1862], ["O", "2a", 0.0935, 0.6781, 0.8073], ["O", "2a", 0.2105, 0.2987, 0.0046], ["O", "2a", 0.2808, 0.6159, 0.5088], ["O", "2a", 0.407, 0.237, 0.3045], ["O", "2a", 0.4041, 0.248, 0.6961], ["O", "2a", 0.4826, 0.0355, 0.7904], ["O", "2a", 0.493, 0.0454, 0.2066]], "relaxed_in": "r²SCAN", "starting_structure": "a calculated one from the Materials Project"}, "ground_state": {"method": "r²SCAN", "program": "dft", "energy_above_hull_meV_per_atom": 17, "magnetic_order": "none"}, "notes_on_the_results": {"notes": ["By Löwdin's projections, O6's p orbital along the axis of Vzz holds 1.55 electrons, and the two across it 1.80 each on average; O8's p orbital along the axis of Vzz holds 1.55 electrons, and the two across it 1.79 each on average; O9's p orbital along the axis of Vzz holds 1.51 electrons, and the two across it 1.76 each on average. These counts move charge from anions to cations, so they compare only between sites with like neighbours, and to about 0.03 electron. In our tests such counts followed large changes of a gradient, but not always those of about 10%.", "Where the asymmetry is near 1, Vzz's sign and axis say little."]}, "run_times": {"this_property": ["r²SCAN single point with electric field gradients (32 atoms, 80 k-points): 33 s on 16 vCPUs (AMD EPYC).", "r²SCAN single point (32 atoms, 80 k-points): 51 s on 16 vCPUs (AMD EPYC).", "Together these used 22 vCPU-minutes."]}}